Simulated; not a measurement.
{"material": "amorphous C₆₅H₃₅ at 1.672 g/cm³", "family": "covalent amorphous films", "design": {"base": "C", "second": "H", "second_percent": 35, "third": null, "third_percent": 0, "fourth": null, "fourth_percent": 0, "packing": 63}, "nominal_atomic_percent": {"C": 65.0, "H": 35.0}, "method": "One cell of this glass, which learned potentials quenched from the melt and DFT then relaxed. One cell's values scatter about the glass's. Springs hindered gas molecules from forming while it was hot, and where there is Si they also hinder any O from bonding to C or H. The density is an input. So fast a quench leaves far more dangling bonds than a real film has, and the composition may really crystallise or unmix. VASP then calculated the cells in r²SCAN+rVV10 at one k-point, without spin. A cell counts as relaxed if no force is over 0.15 eV/Å. A learned potential proposes how the ions follow a strain or a field, and directions in which it slides are pinned. That can leave one cell's modulus a fifth too high. The moduli are Voigt's averages, an upper bound. Neighbours are counted within 0.4 Å of the sum of their covalent radii but not across four-membered rings, and their means are over the atoms other than hydrogen. The mean bond length averages each kind of bond's median, and leaves out bonds to hydrogen. The formation energy is from the elements' crystals and molecules, whose runs had their own cutoff and k-meshes, with no correction. The electrons' responses are plain r²SCAN's. The spectrum is of independent electrons on a finer mesh, with the empty bands raised by HSE06's shift. The index is at 633 nm, from ε∞ in a finite field, with that spectrum's dispersion. A defect's absorption can pull a cell's index below √ε∞.", "check_against_measurements": {"summary": "Against measurements on deposited films, at their measured densities, this method's mean error, and its root-mean-square error in a change, were: Young's modulus 15% high and 31% (9 cases, and 4 with no value); index 31% high and 76% (10 cases, and 7 with no value); dielectric constant κ 4% low and 23% (13 cases, and 1 with no value). Over amorphous materials of all sorts, they were 1% high and 2% for 50 bond lengths, and 1% high and 13% for 53 coordination numbers. The index did no better than predicting no change. No formation energy or thermal conductivity was compared.", "properties": {"Young's modulus": {"bar": "missed, with an error in a change of 31%, against a bar of 22% and 143% for predicting no change", "least_change_taken_as_resolved": "37%"}, "dielectric constant κ": {"bar": "missed, with an error in a change of 23%, against a bar of 15% and 40% for predicting no change", "least_change_taken_as_resolved": "27%"}, "mean bond length": {"bar": "missed, with an error in a change of 2.7% among films, against a bar of 2% and 22% for predicting no change", "least_change_taken_as_resolved": "4%"}, "mean coordination number": {"bar": "missed, with an error in a change of 13% (15% among films), against a bar of 10% and 69% for predicting no change", "least_change_taken_as_resolved": "17%"}}, "failed": {"refractive index": "an error in a change of 76%, against a bar of 3.5% and 18% for predicting no change"}}, "atoms_in_the_cell": {"C": 85, "H": 46}, "density_g_per_cm3": 1.672, "youngs_modulus_gpa": 98.948, "mean_coordination": 3.2, "mean_bond_length_angstrom": 1.449, "formation_energy_ev_per_atom": 0.224, "pressure_gpa": 0.252, "bulk_modulus_gpa": 63.86, "shear_modulus_gpa": 39.842, "hse06_gap_between_levels_at_gamma_ev": 0.842, "failures": ["It gave no response to a field. The electrons didn't reach self-consistency."], "structure_from_the_learned_potential": {"cubic_cell_side_angstrom": 10.196, "positions_angstrom": {"C": [[2.06, 5.362, 9.412], [2.787, 10.016, 4.694], [5.98, 5.95, 0.799], [8.827, 7.741, 0.874], [4.326, 2.865, 0.139], [9.918, 6.855, 0.212], [7.907, 4.298, 7.461], [2.362, 7.049, 4.385], [5.075, 2.356, 8.126], [4.768, 2.236, 1.345], [1.241, 10.057, 0.848], [9.673, 5.901, 9.24], [7.678, 2.914, 5.486], [5.501, 1.052, 1.417], [0.716, 8.632, 5.311], [6.074, 0.177, 0.411], [0.127, 7.142, 3.274], [8.195, 9.17, 8.876], [8.153, 6.843, 1.959], [1.356, 4.16, 6.451], [4.695, 6.869, 5.781], [2.444, 7.074, 2.863], [0.391, 2.69, 2.86], [6.848, 6.148, 1.825], [2.775, 3.476, 4.146], [5.667, 3.859, 6.417], [3.379, 1.057, 4.391], [6.006, 7.637, 6.142], [2.514, 2.094, 3.998], [2.126, 6.151, 0.319], [6.345, 0.907, 2.598], [7.533, 0.351, 2.158], [7.29, 9.836, 0.862], [3.771, 9.09, 5.134], [3.25, 4.627, 9.019], [6.061, 9.114, 5.896], [0.808, 5.338, 8.559], [4.912, 3.614, 7.576], [7.091, 3.659, 6.448], [4.985, 9.727, 5.213], [7.046, 9.648, 6.666], [0.659, 0.479, 3.89], [3.417, 7.676, 5.45], [6.083, 1.478, 3.933], [3.547, 7.423, 1.961], [1.079, 7.139, 2.287], [3.567, 3.897, 5.311], [2.669, 5.779, 3.643], [5.352, 9.895, 9.415], [8.451, 5.95, 4.329], [8.919, 6.717, 3.125], [4.151, 4.252, 10.133], [9.372, 2.18, 2.183], [1.99, 4.442, 3.535], [1.774, 9.7, 9.695], [1.201, 1.742, 3.541], [8.709, 2.89, 1.186], [2.927, 10.194, 9.366], [8.005, 8.818, 0.13], [2.864, 4.14, 6.5], [4.478, 8.341, 2.155], [7.126, 2.244, 4.349], [4.553, 5.337, 0.93], [1.412, 9.77, 4.624], [9.554, 0.117, 3.479], [9.0, 0.091, 8.735], [0.861, 7.27, 4.636], [3.588, 4.209, 7.726], [9.611, 0.556, 7.543], [4.958, 3.964, 5.249], [0.931, 6.78, 0.892], [4.384, 1.946, 9.227], [4.873, 0.997, 4.795], [6.771, 7.504, 7.444], [7.456, 8.668, 7.689], [0.292, 2.815, 8.22], [3.53, 6.539, 0.76], [8.773, 4.754, 9.681], [7.765, 4.25, 8.804], [0.739, 4.023, 7.797], [0.156, 1.685, 7.351], [4.119, 0.514, 9.334], [8.856, 0.859, 2.6], [0.814, 4.04, 2.889], [9.187, 4.073, 0.6]], "H": [[7.423, 5.613, 4.29], [4.698, 2.79, 2.274], [6.983, 3.632, 9.231], [5.148, 8.821, 9.464], [4.467, 4.935, 1.941], [6.522, 5.702, 2.76], [9.512, 10.115, 6.681], [4.496, 8.969, 3.027], [5.456, 3.987, 4.291], [1.104, 8.558, 6.331], [9.431, 8.379, 1.525], [4.463, 6.17, 6.576], [1.414, 0.915, 1.047], [4.951, 6.265, 4.918], [3.928, 7.106, 10.102], [9.07, 5.059, 4.47], [1.761, 9.506, 1.628], [5.275, 8.465, 1.442], [0.185, 9.849, 0.927], [1.029, 5.095, 5.993], [8.806, 4.758, 7.065], [8.564, 6.546, 5.238], [4.951, 1.591, 5.712], [1.039, 3.383, 5.762], [0.458, 6.537, 5.335], [0.163, 4.811, 2.53], [9.854, 8.851, 5.419], [7.794, 2.446, 0.804], [10.128, 4.443, 0.963], [9.146, 6.442, 8.452], [1.185, 9.084, 9.026], [8.765, 2.877, 5.504], [7.85, 2.352, 3.565], [7.314, 0.498, 6.692], [9.267, 0.615, 9.643], [5.65, 1.622, 7.569], [6.215, 6.329, 10.005], [2.832, 7.69, 6.378], [3.733, 5.602, 3.679], [9.119, 9.379, 3.792], [6.713, 7.253, 5.395], [1.021, 6.09, 7.784], [0.598, 1.754, 6.367], [5.927, 10.047, 8.506], [6.835, 6.582, 8.003], [10.092, 2.714, 9.217]]}}, "structure_relaxed_by_dft": {"cubic_cell_side_angstrom": 10.196, "positions_angstrom": {"C": [[2.091, 5.364, 9.423], [2.766, 10.025, 4.742], [5.968, 5.925, 0.787], [8.825, 7.738, 0.864], [4.364, 2.884, 0.148], [9.915, 6.843, 0.218], [7.917, 4.266, 7.456], [2.346, 7.062, 4.401], [5.205, 2.379, 8.179], [4.775, 2.25, 1.356], [1.29, 10.048, 0.872], [9.701, 5.883, 9.23], [7.695, 2.891, 5.458], [5.511, 1.065, 1.398], [0.687, 8.631, 5.36], [6.087, 0.228, 0.365], [0.107, 7.162, 3.284], [8.174, 9.171, 8.863], [8.151, 6.845, 1.945], [1.393, 4.157, 6.447], [4.691, 6.86, 5.744], [2.438, 7.092, 2.878], [0.363, 2.684, 2.891], [6.839, 6.152, 1.81], [2.773, 3.481, 4.13], [5.678, 3.831, 6.387], [3.359, 1.059, 4.432], [5.992, 7.62, 6.134], [2.496, 2.101, 4.018], [2.132, 6.153, 0.332], [6.326, 0.885, 2.59], [7.518, 0.306, 2.163], [7.299, 9.842, 0.843], [3.747, 9.087, 5.164], [3.28, 4.627, 9.025], [6.062, 9.086, 5.869], [0.849, 5.338, 8.562], [4.95, 3.614, 7.565], [7.107, 3.616, 6.433], [4.971, 9.708, 5.217], [7.033, 9.626, 6.655], [0.644, 0.472, 3.921], [3.397, 7.667, 5.469], [6.066, 1.462, 3.925], [3.547, 7.438, 1.98], [1.066, 7.158, 2.291], [3.594, 3.901, 5.283], [2.645, 5.786, 3.647], [5.335, 9.895, 9.407], [8.422, 5.963, 4.33], [8.91, 6.73, 3.127], [4.132, 4.252, 10.16], [9.353, 2.157, 2.191], [1.974, 4.446, 3.534], [1.725, 9.8, 9.651], [1.188, 1.735, 3.558], [8.727, 2.837, 1.154], [2.902, 0.03, 9.303], [7.988, 8.814, 0.123], [2.905, 4.135, 6.49], [4.488, 8.359, 2.164], [7.106, 2.247, 4.318], [4.534, 5.337, 0.957], [1.378, 9.779, 4.677], [9.53, 0.107, 3.513], [8.958, 0.11, 8.73], [0.844, 7.281, 4.656], [3.635, 4.19, 7.717], [9.576, 0.587, 7.537], [4.978, 3.999, 5.217], [0.926, 6.774, 0.905], [4.444, 1.945, 9.224], [4.871, 0.976, 4.805], [6.762, 7.483, 7.435], [7.451, 8.649, 7.678], [0.362, 2.802, 8.238], [3.531, 6.553, 0.775], [8.799, 4.726, 9.671], [7.762, 4.246, 8.799], [0.785, 4.018, 7.798], [0.168, 1.688, 7.356], [4.107, 0.522, 9.307], [8.834, 0.826, 2.618], [0.773, 4.039, 2.921], [9.206, 4.043, 0.583]], "H": [[7.378, 5.663, 4.284], [4.602, 2.76, 2.3], [6.947, 3.686, 9.25], [5.151, 8.812, 9.472], [4.464, 4.936, 1.975], [6.497, 5.742, 2.759], [9.45, 10.167, 6.658], [4.515, 8.996, 3.031], [5.482, 4.062, 4.26], [1.075, 8.543, 6.38], [9.434, 8.393, 1.508], [4.482, 6.111, 6.502], [1.417, 0.912, 1.107], [4.942, 6.323, 4.831], [3.938, 7.117, 10.119], [9.006, 5.042, 4.46], [1.887, 9.486, 1.593], [5.277, 8.479, 1.438], [0.243, 9.804, 1.013], [1.063, 5.089, 5.98], [8.825, 4.718, 7.061], [8.56, 6.546, 5.247], [4.956, 1.554, 5.735], [1.067, 3.372, 5.766], [0.45, 6.526, 5.341], [0.106, 4.803, 2.568], [9.819, 8.837, 5.475], [7.852, 2.362, 0.711], [10.136, 4.416, 0.973], [9.172, 6.419, 8.434], [1.027, 9.369, 8.94], [8.787, 2.859, 5.444], [7.786, 2.414, 3.498], [7.305, 0.476, 6.677], [9.24, 0.615, 9.651], [5.834, 1.675, 7.63], [6.187, 6.281, 9.976], [2.829, 7.665, 6.411], [3.713, 5.616, 3.697], [9.101, 9.367, 3.841], [6.725, 7.24, 5.404], [1.075, 6.097, 7.792], [0.6, 1.754, 6.363], [5.881, 10.038, 8.471], [6.848, 6.55, 7.976], [0.008, 2.69, 9.254]]}}, "run_times": ["melt and quenches on learned NEPs in LAMMPS, and an anneal on PET-MAD-S 1.6, 6 runs (131 to 132 atoms): 4,568 to 5,992 s each on 4 vCPUs (Intel Xeon).", "r²SCAN+rVV10 relaxation in VASP, 5 runs (131 to 132 atoms): 503 to 873 s each on 16 vCPUs (AMD EPYC, Intel Xeon).", "r²SCAN response to a field in VASP, with no result, 2 runs: 3,370 to 4,529 s each on 16 vCPUs (Intel Xeon).", "r²SCAN+rVV10 elastic constants in VASP, 5 runs (131 to 132 atoms): 634 to 912 s each on 16 vCPUs (AMD EPYC, Intel Xeon).", "HSE06 levels in VASP, 3 runs (131 to 132 atoms): 83 to 105 s each on 16 vCPUs (AMD EPYC, Intel Xeon).", "r²SCAN optical spectrum in VASP, 3 runs (131 to 132 atoms): 160 to 388 s each on 16 vCPUs (AMD EPYC, Intel Xeon).", "r²SCAN response to a field in VASP (132 atoms): 1,291 s on 16 vCPUs (Intel Xeon).", "r²SCAN+rVV10 force constants in VASP (132 atoms): 666 s on 16 vCPUs (AMD EPYC)."]}